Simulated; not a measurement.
{"formula": "CaLa3Au2", "space_group": "Pmc2_1", "property": "surface energy and work function", "of": {"face": "(0 1 1)", "terminations": ["LaAu, with Ca at 0.16 Å beneath it as cut", "Au, with CaLa at 0.11 Å beneath it as cut"]}, "method": {"name": "r²SCAN on a slab", "program": "dft", "known_error": "In our r²SCAN tests, work functions were 0.2 eV too low on average and up to 0.7 (37 faces of 16 crystals), and five elements' mean surface energies within 21% of measurement; compounds' are untested."}, "notes": ["The surface stress is rough: in our test on one face of a metal, it went from 0.8 to 1.9 N/m with the mesh and the thickness.", "The cut breaks 8.1 La–Au (3.05 to 3.26 Å), 4.8 Ca–Au (3.08 to 3.30 Å), 4.8 Ca–La (3.65 to 3.73 Å) and 4.8 La–La (3.53 to 3.72 Å) bonds per nm², for the two new faces together.", "The slab's two sides differ, so its energy and stress are their means, and any pair of numbers is in the order of the terminations.", "The slab is bare and stoichiometric. A learned potential (PET-OMat) chose its cut and starting positions, from which r²SCAN relaxed it, with its middle held. A reconstruction may have been missed, and no other thickness was tried.", "The values leave out spin–orbit coupling."], "values": {"mean_surface_energy_J_per_m2": 0.88, "work_function_eV": [2.97, 2.92], "mean_tensile_surface_stress_averaged_over_directions_N_per_m": 0.9, "outer_atoms_move_out_from_slab_middle_A": [{"Au": -0.29, "La": -0.03}, {"Au": -0.29}]}, "structure": {"cell": {"a": 5.152, "b": 9.356, "c": 7.543}, "sites": [["Ca", "2a", 0, 0.075, 0], ["La", "2a", 0, 0.3388, 0.3565], ["La", "2b", 0.5, 0.1656, 0.66], ["La", "2b", 0.5, 0.4145, 0.0126], ["Au", "2a", 0, 0.3422, 0.7626], ["Au", "2b", 0.5, 0.1508, 0.2571]], "relaxed_in": "r²SCAN", "starting_structure": "a calculated one from the Alexandria database", "slab": {"atoms": 24, "thickness_A": 11.7, "surface_cell": {"a": 5.15, "b": 12.02, "gamma": 90.0}}}, "ground_state": {"method": "r²SCAN", "program": "dft", "energy_above_hull_meV_per_atom": 12, "magnetic_order": "none"}, "notes_on_the_results": {"notes": ["Another cut of this face gives 0.89 J/m², as the mean of its two sides."]}, "run_times": {"this_property": ["The learned potential PET-OMat, first guess at the structure, which DFT may not use (12 atoms): 9 s on 4 vCPUs (AMD EPYC).", "The learned potential PET-OMat, screening and relaxations of candidate slabs, 3 runs (at most 112 atoms): from 51 s (1 face) to 4.6 min (13 faces) on 16 vCPUs (AMD EPYC), summing to 6.6 min.", "r²SCAN relaxation in a fixed cell, 5 runs (24 atoms, cell with vacuum): from 42 s (21 k-points, 6 steps) to 2.9 min (21 k-points, 5 steps) on 16 vCPUs, summing to 7.6 min.", "r²SCAN single point, 8 runs: from 37 s (12 atoms, 660 k-points) to 97 s (24 atoms, 55 k-points, cell with vacuum) on 16 vCPUs, summing to 8.2 min.", "Together these used 6.0 vCPU-hours.", "These runs were for 5 cuts of its faces together."]}}